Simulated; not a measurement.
{"material": "amorphous Ge₄₄Se₃₅Te₂₁", "family": "infrared chalcogenide glasses", "design": {"base": "Ge", "second": "Te", "second_percent": 21, "third": "Se", "third_percent": 35, "fourth": null, "fourth_percent": 0}, "nominal_atomic_percent": {"Ge": 44.0, "Se": 35.0, "Te": 21.0}, "method": "One cell of this glass, which learned potentials quenched from the melt and DFT then relaxed. One cell's values scatter about the glass's. The melts were cooled under a load, which was chosen to bring six trial glasses near their measured densities. So fast a quench leaves more disorder than a real glass has, and the composition may really crystallise or unmix. The cells were relaxed in r²SCAN+rVV10 at one k-point, without spin, first by VASP and then more tightly by our DFT code, which moved this cell's atoms by up to 0.04 Å. The density, the neighbours, the spectrum and HSE06's levels are our DFT code's, of the cells as it left them. The moduli, the formation energy and any dielectric constant are VASP's, of the cells as VASP had left them. A cell counts as relaxed if no force is over 0.15 eV/Å. A learned potential proposes how the ions follow a strain or a field, and directions in which it slides are pinned. That can leave one cell's modulus a fifth too high. The moduli are Voigt's averages, an upper bound. Neighbours are counted within 0.4 Å of the sum of their covalent radii but not across four-membered rings, and their means are over the atoms. The mean bond length averages each kind of bond's median. The formation energy is from the elements' crystals and molecules, whose runs had their own cutoff and k-meshes, with no correction. The electrons' responses are plain r²SCAN's. The spectrum is our DFT code's, of independent electrons on a 2×2×2 mesh, with the empty bands raised by HSE06's shift. Tauc's line is fitted where α is 100,000 to 400,000 per cm. The index is at 1550 nm, from that spectrum alone. The index leaves out the defects' absorption, below the Tauc gap or under 0.25 eV in r²SCAN. From that cut up to the foot of the range of Tauc's fit, or to 0.2 eV above the cut if that is higher, ε₂ is capped by a curve of Tauc's form, (1 − cut/E)², which is scaled to meet the spectrum there, so that ε₂ falls to zero with no step. That shape is a choice. The cut, and the share of ε₂ that the cap keeps, are the whole glass's. A nearly gapless cell's index can be a fifth from the others'. In plain r²SCAN this cell's gap is 0.32 eV at Γ, but 0.05 eV on the spectrum's mesh, so a gap at Γ overstates its band gap.", "check_against_measurements": {"summary": "Against measurements on chalcogenide films and glasses, this method's mean error, and its root-mean-square error in a change, were: density 3% low and 4% (32 cases, and 1 with no value); Young's modulus 14% low and 20% (32 cases); index 7% high and 11% (18 cases); dielectric constant κ 4% high and 24% (8 cases, and 2 with no value); Tauc gap 22% low and 29% (27 cases). Over amorphous materials of all sorts, they were 1% high and 2% for 50 bond lengths, and 1% high and 13% for 53 coordination numbers. Between like materials the Tauc gap did no better than predicting no change. There were too few cases to judge dielectric constant κ. No formation energy or thermal conductivity was compared. The check didn't have the cap on the spectrum, or our DFT code's relaxation, spectra and levels, so the errors with those are untested.", "properties": {"density": {"bar": "met", "least_change_taken_as_resolved": "10%"}, "Young's modulus": {"bar": "missed, with an error in a change of 20%, against a bar of 13% and 44% for predicting no change", "least_change_taken_as_resolved": "22%"}, "refractive index": {"bar": "missed, with an error in a change of 11%, against a bar of 3.5% and 22% for predicting no change", "least_change_taken_as_resolved": "13%"}, "mean bond length": {"bar": "missed, with an error in a change of 2.7% among films, against a bar of 2% and 22% for predicting no change", "least_change_taken_as_resolved": "4%"}, "mean coordination number": {"bar": "missed, with an error in a change of 13% (15% among films), against a bar of 10% and 69% for predicting no change", "least_change_taken_as_resolved": "17%"}}, "failed": {"Tauc gap, between like materials": "an error in a change of 29%, against a bar of 9% and 24% for predicting no change"}}, "atoms_in_the_cell": {"Ge": 44, "Se": 35, "Te": 21}, "density_g_per_cm3": 5.063, "youngs_modulus_gpa": null, "mean_coordination": 2.88, "mean_bond_length_angstrom": 2.594, "formation_energy_ev_per_atom": -0.072, "refractive_index": 3.756, "tauc_gap_ev": 0.674, "bulk_modulus_gpa": null, "shear_modulus_gpa": null, "hse06_gap_between_levels_at_gamma_ev": 0.431, "failures": ["It gave no response to a field. As VASP had left it, its gap in r²SCAN is under 0.25 eV, which is too narrow for a finite field."], "structure_from_the_learned_potential": {"cubic_cell_side_angstrom": 14.065, "positions_angstrom": {"Ge": [[7.508, 10.77, 7.483], [13.408, 6.927, 13.663], [1.63, 3.532, 2.123], [0.071, 3.389, 12.012], [13.564, 7.427, 6.352], [2.425, 2.278, 12.114], [13.031, 11.046, 13.697], [5.975, 10.602, 0.312], [2.443, 2.083, 4.201], [6.925, 3.589, 8.183], [9.232, 6.775, 11.779], [2.191, 0.484, 8.289], [4.49, 8.825, 10.448], [5.335, 13.889, 1.162], [9.744, 9.007, 12.893], [1.165, 5.439, 6.179], [2.267, 6.276, 11.511], [10.209, 11.512, 10.365], [12.958, 1.519, 6.607], [8.843, 4.582, 5.201], [1.888, 9.745, 13.047], [9.567, 2.103, 3.929], [3.679, 10.17, 2.342], [6.302, 2.212, 12.755], [12.475, 13.573, 9.716], [10.732, 3.549, 9.632], [10.815, 9.883, 6.364], [2.442, 12.186, 11.227], [9.434, 0.32, 7.27], [6.589, 6.995, 8.262], [9.033, 0.54, 11.241], [3.705, 11.288, 8.012], [12.875, 4.725, 8.778], [12.206, 8.673, 2.607], [0.534, 0.428, 0.257], [3.548, 13.296, 5.01], [9.147, 6.536, 1.834], [9.881, 12.49, 4.374], [4.899, 4.831, 5.439], [10.189, 3.948, 13.81], [2.852, 9.163, 6.892], [8.372, 13.179, 13.6], [2.48, 6.736, 3.215], [12.337, 12.811, 2.477]], "Se": [[4.954, 5.274, 8.045], [6.139, 8.772, 6.813], [4.023, 11.026, 4.527], [3.683, 11.848, 0.667], [3.292, 0.469, 10.701], [3.663, 7.5, 5.188], [12.404, 10.867, 3.862], [0.531, 5.463, 3.687], [4.047, 8.589, 12.768], [4.544, 0.855, 3.645], [5.577, 8.862, 2.058], [1.324, 0.09, 5.266], [8.695, 10.445, 5.159], [3.096, 3.199, 6.206], [6.082, 13.889, 12.564], [2.702, 8.061, 9.085], [6.444, 7.482, 10.577], [8.227, 0.213, 5.165], [5.116, 11.065, 9.933], [10.518, 2.446, 7.255], [7.24, 12.315, 1.772], [11.319, 1.382, 10.906], [11.133, 12.428, 0.482], [0.617, 12.826, 1.908], [13.083, 4.154, 6.391], [8.225, 2.871, 11.542], [0.514, 8.081, 11.704], [7.987, 13.943, 9.044], [1.528, 12.074, 8.871], [1.132, 5.126, 13.518], [6.82, 3.137, 5.692], [11.721, 9.943, 11.806], [2.748, 1.316, 0.27], [8.184, 5.728, 13.806], [13.966, 1.37, 8.975]], "Te": [[6.585, 2.695, 1.265], [4.989, 13.396, 7.14], [11.268, 7.475, 4.941], [14.038, 13.086, 12.114], [0.458, 9.858, 6.144], [12.052, 1.121, 3.596], [8.792, 5.687, 7.895], [9.096, 1.537, 1.32], [9.617, 9.146, 1.524], [8.049, 10.848, 12.0], [12.959, 2.366, 0.344], [9.491, 9.393, 8.797], [4.019, 4.918, 2.195], [1.502, 8.788, 1.819], [11.255, 5.062, 2.058], [1.337, 4.566, 9.501], [11.42, 12.792, 6.833], [11.689, 5.607, 11.965], [7.437, 6.376, 3.741], [12.539, 7.312, 8.748], [4.498, 3.852, 11.86]]}}, "structure_relaxed_by_dft": {"cubic_cell_side_angstrom": 14.15, "positions_angstrom": {"Ge": [[7.426, 10.718, 7.337], [13.391, 7.055, 13.661], [1.693, 3.258, 1.882], [0.069, 3.605, 12.092], [13.973, 7.632, 6.183], [2.434, 2.52, 12.091], [13.05, 10.991, 13.708], [6.04, 10.77, 0.367], [2.561, 1.84, 3.99], [7.245, 3.472, 7.74], [9.058, 6.906, 11.846], [2.128, 0.532, 8.255], [4.488, 8.865, 10.59], [5.298, 14.096, 1.276], [9.652, 9.167, 12.949], [1.231, 5.341, 5.986], [2.272, 6.423, 11.574], [10.21, 11.768, 10.32], [12.949, 1.788, 6.722], [9.169, 4.999, 5.03], [1.941, 9.746, 13.288], [9.262, 1.75, 4.7], [3.748, 10.147, 2.392], [6.255, 2.292, 12.885], [12.356, 0.007, 9.964], [10.71, 3.865, 9.901], [10.836, 9.592, 6.698], [2.578, 12.755, 11.384], [9.741, 14.089, 7.526], [6.575, 6.849, 8.287], [9.176, 0.814, 11.649], [3.61, 11.359, 8.24], [12.779, 5.005, 8.798], [12.222, 8.902, 2.35], [0.45, 0.457, 0.095], [3.705, 13.206, 5.101], [9.021, 6.718, 1.83], [10.077, 12.284, 4.614], [4.855, 4.842, 4.839], [9.973, 4.108, 13.932], [3.079, 9.25, 6.914], [8.31, 13.49, 13.953], [2.49, 6.399, 2.899], [12.529, 12.831, 2.309]], "Se": [[5.19, 4.988, 7.82], [6.047, 8.651, 6.887], [4.276, 10.949, 4.603], [3.701, 11.815, 0.718], [3.387, 0.876, 10.555], [3.502, 7.06, 4.917], [12.473, 10.947, 3.738], [0.511, 5.173, 3.499], [4.073, 8.494, 12.915], [4.809, 0.703, 3.812], [5.672, 8.896, 1.992], [1.477, 13.985, 5.109], [8.867, 10.17, 5.238], [3.164, 3.185, 5.868], [6.105, 14.04, 12.64], [2.776, 8.102, 9.2], [6.384, 7.394, 10.621], [8.181, 13.894, 5.695], [5.072, 11.135, 10.145], [10.533, 2.208, 7.541], [7.153, 12.482, 1.902], [11.417, 1.847, 11.35], [11.219, 12.467, 0.365], [0.688, 12.91, 1.719], [12.958, 4.313, 6.458], [8.017, 2.958, 11.405], [0.5, 8.171, 11.792], [8.472, 13.613, 9.469], [1.503, 12.307, 9.119], [1.095, 5.299, 13.656], [7.297, 3.242, 5.143], [11.78, 9.706, 12.015], [2.734, 1.221, 0.022], [8.002, 5.911, 13.911], [14.014, 1.602, 9.03]], "Te": [[6.767, 2.565, 1.324], [4.915, 13.468, 7.371], [11.662, 7.636, 4.723], [14.016, 13.221, 12.055], [0.574, 10.135, 6.301], [11.889, 0.827, 3.653], [8.936, 5.757, 7.77], [9.472, 1.438, 2.015], [9.501, 9.305, 1.46], [8.176, 11.24, 12.162], [13.102, 2.416, 0.67], [9.237, 9.557, 9.054], [4.218, 4.681, 1.944], [1.514, 8.746, 1.869], [11.137, 5.246, 2.019], [1.123, 4.776, 9.679], [11.697, 12.457, 6.92], [11.534, 5.634, 12.105], [7.553, 6.812, 3.948], [12.675, 7.62, 8.517], [4.498, 4.115, 12.09]]}}, "structure_as_vasp_had_left_it": {"cubic_cell_side_angstrom": 14.159, "positions_angstrom": {"Ge": [[7.437, 10.733, 7.351], [13.387, 7.055, 13.673], [1.69, 3.268, 1.882], [0.054, 3.61, 12.104], [13.987, 7.63, 6.195], [2.43, 2.528, 12.092], [13.054, 11.005, 13.725], [6.05, 10.769, 0.357], [2.549, 1.843, 4.002], [7.243, 3.468, 7.743], [9.055, 6.916, 11.845], [2.136, 0.532, 8.248], [4.488, 8.867, 10.604], [5.3, 14.104, 1.261], [9.651, 9.176, 12.957], [1.243, 5.332, 5.992], [2.267, 6.43, 11.575], [10.241, 11.755, 10.342], [12.957, 1.784, 6.72], [9.168, 4.994, 5.026], [1.936, 9.752, 13.303], [9.275, 1.757, 4.704], [3.753, 10.16, 2.394], [6.257, 2.297, 12.886], [12.367, 14.153, 9.964], [10.708, 3.86, 9.895], [10.858, 9.593, 6.702], [2.59, 12.767, 11.389], [9.748, 14.094, 7.528], [6.579, 6.855, 8.296], [9.18, 0.809, 11.648], [3.612, 11.362, 8.247], [12.782, 5.007, 8.799], [12.249, 8.907, 2.341], [0.46, 0.459, 0.097], [3.707, 13.214, 5.11], [9.016, 6.725, 1.831], [10.069, 12.285, 4.595], [4.869, 4.845, 4.862], [9.948, 4.104, 13.94], [3.079, 9.252, 6.918], [8.321, 13.503, 13.963], [2.503, 6.407, 2.909], [12.545, 12.847, 2.324]], "Se": [[5.188, 4.995, 7.834], [6.048, 8.662, 6.9], [4.288, 10.959, 4.606], [3.704, 11.821, 0.708], [3.394, 0.885, 10.559], [3.512, 7.073, 4.936], [12.492, 10.95, 3.743], [0.514, 5.185, 3.498], [4.069, 8.492, 12.929], [4.795, 0.705, 3.812], [5.674, 8.901, 1.992], [1.472, 13.988, 5.133], [8.875, 10.172, 5.247], [3.164, 3.183, 5.887], [6.103, 14.049, 12.648], [2.781, 8.095, 9.205], [6.387, 7.394, 10.636], [8.185, 13.904, 5.696], [5.073, 11.139, 10.159], [10.536, 2.209, 7.542], [7.157, 12.484, 1.898], [11.425, 1.84, 11.35], [11.228, 12.492, 0.376], [0.698, 12.922, 1.728], [12.969, 4.315, 6.455], [8.018, 2.959, 11.398], [0.489, 8.178, 11.801], [8.482, 13.613, 9.47], [1.504, 12.313, 9.123], [1.09, 5.305, 13.668], [7.283, 3.237, 5.141], [11.775, 9.737, 12.014], [2.742, 1.229, 0.02], [7.99, 5.928, 13.917], [14.026, 1.598, 9.031]], "Te": [[6.788, 2.573, 1.316], [4.926, 13.471, 7.38], [11.682, 7.635, 4.714], [14.029, 13.225, 12.067], [0.58, 10.141, 6.298], [11.91, 0.852, 3.652], [8.941, 5.756, 7.776], [9.489, 1.425, 2.018], [9.513, 9.313, 1.463], [8.178, 11.256, 12.166], [13.113, 2.419, 0.662], [9.249, 9.552, 9.065], [4.231, 4.68, 1.954], [1.516, 8.753, 1.881], [11.122, 5.236, 2.025], [1.125, 4.779, 9.675], [11.715, 12.478, 6.899], [11.532, 5.628, 12.113], [7.547, 6.821, 3.954], [12.674, 7.627, 8.526], [4.497, 4.128, 12.097]]}}, "notes_on_the_results": {"why_null": "Values of youngs_modulus_gpa, bulk_modulus_gpa and shear_modulus_gpa that aren't known to be sound are left out."}, "run_times": ["melt and quench on a learned NEP in LAMMPS, and an anneal on PET-MAD-S 1.6, 6 runs (100 atoms): 1,076 to 1,292 s each on 4 vCPUs (AMD EPYC).", "r²SCAN+rVV10 relaxation in our DFT code, 6 runs (100 atoms): 69 to 175 s each on 8 vCPUs (AMD EPYC).", "r²SCAN optical spectrum and HSE06 levels in our DFT code, 6 runs (100 atoms): 114 to 471 s each on 16 vCPUs (AMD EPYC, Intel Xeon)."]}